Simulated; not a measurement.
{"formula": "Zr6CrBi2", "space_group": "P-62m", "property": "magnetic ordering temperature, exchange couplings and magnons", "method": {"name": "r²SCAN linear response, with a classical Monte Carlo", "program": "The DFT code and UppASD 6.0.2"}, "notes": ["The spins are turned slightly, with all the electrons free to relax, and the energy is mapped on E = −Σ J e·e over pairs of unit vectors, so a positive J favours parallel spins.", "The Curie–Weiss temperature is much rougher than an ordering temperature, and can have the wrong sign where couplings compete.", "A coupling's neighbours are the number of such pairs that an atom of its first site has, on average.", "The values leave out spin–orbit coupling.", "The remaining notes are on the crystal's structure and ground state.", "r²SCAN puts the magnetic metals Cr, Fe and Co too low in energy beside many of their compounds, so one that has been made can seem unstable, most of all where that element is among its competing phases.", "r²SCAN can give a metal moments that are too large, or that the real one lacks, and can choose the wrong order."], "caution": "Some of these results are doubtful; see the notes after them.", "structure": {"cell": {"a": 7.868, "c": 3.831}, "sites": [["Zr", "3f", 0.3942, 0, 0], ["Zr", "3g", 0.7606, 0, 0.5], ["Cr", "1a", 0, 0, 0], ["Bi", "2d", "1/3", "2/3", 0.5]], "relaxed_in": "r²SCAN", "starting_structure": "a calculated one from the Open Quantum Materials Database"}, "values": {"curie_temperature_K": 190, "mean_field_temperature_K": 315, "curie_weiss_temperature_K": 315, "model_keeps_the_order": true, "magnon_bandwidth_meV": 117, "mean_spins_with_what_they_induce_μB": {"Cr": 2.84}, "chief_couplings": [{"pair": "Cr–Cr", "distance_Å": 3.83, "neighbours": 2, "J_meV": 33.0}, {"pair": "Cr–Cr", "distance_Å": 7.66, "neighbours": 2, "J_meV": -3.2}, {"pair": "Cr–Cr", "distance_Å": 7.87, "neighbours": 6, "J_meV": -1.1}, {"pair": "Cr–Cr", "distance_Å": 8.75, "neighbours": 12, "J_meV": 0.38}, {"pair": "Cr–Cr", "distance_Å": 10.98, "neighbours": 12, "J_meV": 1.0}, {"pair": "Cr–Cr", "distance_Å": 11.49, "neighbours": 2, "J_meV": 3.5}]}, "ground_state": {"method": "r²SCAN", "program": "dft", "energy_above_hull_meV_per_atom": 4, "magnetic_order": "ferromagnetic", "kind_of_order_is_decided_in_this_method": false}, "notes_on_the_results": {"notes": ["In this calculation it is a metal.", "All of one atom's couplings add up to: Cr +81.5 meV. The model fades them out between 12 and 24 Å, and each sum is of the faded ones, though the chief couplings are given whole.", "In the model this order is stable against every small turn, so no spiral, canting or other order lies lower.", "The magnons are from linear spin-wave theory without anisotropy, and the stiffness D of ħω = Dq² is 376 meV Å², the geometric mean of three principal values that run from 260 to 800. That is an exchange stiffness A of 2.1 pJ/m. But the long waves depend too much on distant couplings for that to be given as a value. The higher magnons would be broadened by the electrons' spin flips.", "The response is on a k-mesh of 637 points, with a smearing of 0.1 eV.", "A metal's distant couplings converge slowly. In our test on 142 metals of up to 16 atoms, by the force theorem, a k-mesh 1.5 times as fine, with the couplings faded out by 36 Å, changed the mean-field temperature by a median 1%. It changed those stiffnesses and magnon speeds that we would give as values by a median 3%, and one in ten by over 14%, and it reversed the order's stability against small turns in 9 of the metals.", "The remaining notes are on the crystal's structure and ground state.", "The magnetic order is undecided, since the lowest states are too close to rank with confidence."]}, "run_times": {"this_property": ["r²SCAN single point (9 atoms, 112 k-points, spin-polarised, light settings): 11 s on 4 vCPUs (AMD EPYC).", "r²SCAN single point with exchange couplings (9 atoms, 637 k-points, spin-polarised): 10 min on 16 vCPUs (Intel Xeon).", "UppASD, classical Heisenberg Monte Carlo temperature scan with the model's ground state and spin waves (1 spin and 150 couplings per cell, supercells of some thousands of spins): 2.0 min on 2 vCPUs (Intel Xeon).", "Together these used 2.8 vCPU-hours."]}}